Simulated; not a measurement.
{"formula": "Ag2W2O7", "space_group": "P-1", "property": "point defect", "of": {"defect": "interstitial H"}, "method": {"name": "r²SCAN supercell at one k-point, searched from several starting structures in PBEsol, corrected for its size, and set against HSE06's band edges", "program": "VASP 6.6.1, with our DFT code for the band edges and the permittivity, and pydefect 0.10.1 for the correction", "known_error": "Hydrogen's levels were 0.07 eV from measured ones on average in eight semiconductors; formation energies were 0.5 eV off for Schottky and Frenkel pairs, nearly all in halides, and a like calculation of neutral oxygen vacancies was 0.8 eV off."}, "notes": ["Charges from +1 to −1 were calculated, in a supercell of 88 atoms whose images lie 10.1 Å apart. There, at one mean-value k-point, away from Γ, VASP relaxed twelve defect structures with PBEsol, and then, with r²SCAN, the best at each charge that the defect held. A relaxation stops, often at its first step in the second functional, once it is predicted to gain under 4 meV more in the first or 8 meV in the second, and that gain is counted. One that runs out of steps may have up to 50 meV left. The size correction (after Kumagai and Oba) uses a static permittivity of 10 to 21 by axis.", "Only its likeliest places were calculated, so a lower one may have been missed. Only the nearest neighbours are listed, so longer bonds may be left out. In such a compound of W, HSE06's gap may be too wide as well as too narrow, and the levels' depths err with it. The edges' error also passes into the formation energies of charged states, and of those with a shallow or localised carrier.", "The remaining notes are on the crystal's structure and ground state.", "r²SCAN puts Cu's and Ag's filled d levels too high, so such a compound's gap is typically 0.8 to 1.5 eV too narrow, and can close."], "caution": "The crystal's structure or ground state is in some doubt; see the notes after the results.", "structure": {"cell": {"a": 6.014, "b": 7.084, "c": 7.605, "alpha": 72.55, "beta": 85.53, "gamma": 76.52}, "sites": [["Ag", "2i", 0.2212, 0.2132, 0.2452], ["Ag", "2i", 0.2237, 0.835, 0.539], ["W", "2i", 0.2321, 0.2465, 0.7239], ["W", "2i", 0.2254, 0.7906, 0.046], ["O", "2i", 0.0733, 0.7865, 0.2954], ["O", "2i", 0.1075, 0.1426, 1.0018], ["O", "2i", 0.1654, 0.5052, 0.6983], ["O", "2i", 0.2771, 0.5361, 0.0686], ["O", "2i", 0.2987, 0.9016, 0.8046], ["O", "2i", 0.3424, 0.2271, 0.5051], ["O", "2i", 0.482, 0.816, 0.1536]], "relaxed_in": "r²SCAN", "starting_structure": "a measured one from the Crystallography Open Database"}, "values": {"host_band_gap_eV": 2.86, "stable_charges": [1, -1], "transition_levels": [{"charges": "+1/-1", "above_valence_band_eV": 2.18, "below_conduction_band_eV": 0.68}], "formation_energy_with_fermi_level_at_valence_band_top_eV": {"+1": -0.65, "-1": 3.71}, "formation_energy_with_fermi_level_in_mid_gap_eV": 0.78, "growth_for_these_energies": {"chemical_potentials_from_elements_at_0_K_eV": {"H": -1.22}, "in_equilibrium_with": ["elemental Ag", "solid WO₃ from the Materials Project", "solid H₂O from the Materials Project"]}}, "ground_state": {"method": "r²SCAN", "program": "our DFT code", "energy_above_hull_meV_per_atom": 0, "magnetic_order": "none"}, "notes_on_the_results": {"notes": ["Aligned by the mean electrostatic potential, HSE06's valence-band top lies 0.75 eV below r²SCAN's, and its conduction-band bottom 0.37 eV above r²SCAN's, whose gap is 1.74 eV with the supercell's settings. These values leave out spin–orbit coupling, which narrows the ground state's gap by 0.03 eV. Unless it is said below, a deep level stays put while those edges move, so its depth changes by that edge's shift.", "The level (+1/−1) takes more than one electron at once (negative U), and there the charge 0 lies 0.12 eV higher with its electron self-trapped (and its self-interaction taken out).", "At a charge of +1, it has 1 O at 0.98 Å. At a charge of −1, it has 3 Ag at 1.75 to 1.81 Å.", "By these energies the crystal can't form from O₂ at 1000 K and 1 bar (−1.10 eV for O), so the growth that needs the least of that gas is taken, whether or not it is the best. From H₂ gas at 1000 K and 1 bar, whatever else that would form, H⁺ costs −1.15 eV with the Fermi level at the valence-band top.", "The following capture's numbers are only for information, and aren't settled, since one of its two states is never stable. At a charge of 0 the defect can capture a hole from the valence-band top, which frees 2.29 eV. The atoms then move, by 2.9 amu^½ Å in mass-weighted distance, and give 0.44 eV to phonons, so the emission peaks at 1.86 eV. Of that relaxation, 0.21 eV is the correction for the cell's size, mostly for the ions' polarisation beyond it. The motion and its forces are only those within the cell. By the forces that set off that motion, the phonons' mean energy is 78 meV, and so the Huang–Rhys factor is 5.6. That makes the band 0.44 eV wide at half its height in the cold, and 0.46 eV at 300 K. The two states' parabolas cross 2.0 eV up, which is the classical barrier to capture without light. Any error in HSE06's gap passes into these energies. This capture is at the level (+1/0), 2.29 eV above the valence-band top and 0.56 eV below the conduction-band bottom. That isn't among the levels above, since the state at a charge of 0 misses being stable by 0.12 eV where it comes nearest. In that state the electron traps itself. 41% of its orbital is on one W, with 27% in all on two more W nearby. The first W's 6 bonds to O, of 1.72 to 2.27 Å, lengthen by between 0.00 and 0.04 Å. Farther out, one H at 4.77 Å moves most, by 0.10 Å.", "With the Fermi level at the valence-band top, the formation energy is 1.65 eV at a charge of 0. By these runs that charge is never stable.", "Steam and hydrogen's other gaseous compounds are counted only as solids at 0 K, so in a crystal that hydrogen reduces easily the true formation energy is higher. With the Fermi level less than 0.65 eV above the valence-band top its energy is below zero, so it would form until it had pushed the Fermi level back.", "The remaining notes are on the crystal's structure and ground state.", "The crystal's relaxation moved far from the starting structure."]}, "run_times": {"this_property": ["Our DFT code, r²SCAN single point (22 atoms, 36 k-points): 13 s on 4 vCPUs (Intel Xeon 6975P-C).", "Our DFT code, HSE06 single point with band energies (22 atoms, 36 k-points, bands at 1 k-point): 2.8 min on 16 vCPUs (AMD EPYC).", "Our DFT code, r²SCAN single point with band energies (22 atoms, 72 k-points, bands at 4 k-points): 19 s on 4 vCPUs (AMD EPYC 9R45).", "Our DFT code, r²SCAN DFPT Γ-point phonons, permittivity and Born charges with their ground state (22 atoms, 60 k-points, further k-points of its own for the field's response): 10 s on one H100 GPU.", "pydefect, finite-size charge corrections, 20 runs: 2 to 9 s each on 4 vCPUs, summing to 79 s.", "Its runs, timed or not, include those on the perfect crystal, and any on an element, but not those behind its hull of competing phases."]}}